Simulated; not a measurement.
{"formula": "BaTiO3", "space_group": "R3m", "property": "electric field gradients and quadrupole couplings", "method": {"name": "r²SCAN", "program": "dft", "known_error": "In our tests on 74 crystals, 83 quadrupole couplings of various elements lay typically 10% from the measured ones, and within 25% four times in five, though small ones can be far off."}, "notes": ["The gradients are for atoms at rest. Vzz is the tensor's principal value of largest size. A coupling is the size of eQVzz/h, for the isotope's tabulated quadrupole moment Q (Stone, IAEA, INDC(NDS)-0833, 2021).", "The remaining notes are on the crystal's structure and ground state.", "The gap in r²SCAN is typically 20 to 30% too narrow, by our tests."], "structure": {"cell": {"a": 5.68, "c": 6.994}, "sites": [["Ba", "3a", 0, 0, 0], ["Ti", "3a", 0, 0, 0.4866], ["O", "9b", 0.1635, 0.8365, 0.3496]], "relaxed_in": "r²SCAN", "starting_structure": "a measured one from the Crystallography Open Database"}, "values": {"sites": {"Ba": {"Vzz_1e21_V_per_m2": 0.51, "asymmetry": 0.0, "isotope": "137Ba", "quadrupole_coupling_size_MHz": 2.9, "highest_NQR_line_MHz": 1.45}, "Ti": {"Vzz_1e21_V_per_m2": 1.33, "asymmetry": 0.0, "Vzz_axis": "along c", "isotope": "49Ti", "quadrupole_coupling_size_MHz": 7.96, "highest_NQR_line_MHz": 1.71}, "O": {"Vzz_1e21_V_per_m2": 2.5, "asymmetry": 0.05, "isotope": "17O", "quadrupole_coupling_size_MHz": 1.55, "highest_NQR_line_MHz": 0.463}}}, "measured": ["Measured on BaTiO3 (P4mm): quadrupole coupling 2.8 MHz (for Ba, for ¹³⁷Ba, at room temperature)."], "ground_state": {"method": "r²SCAN", "program": "dft", "energy_above_hull_meV_per_atom": 0, "magnetic_order": "none"}, "run_times": {"this_property": ["r²SCAN single point with electric field gradients (5 atoms, 9×9×9 k-mesh): 7 s on 4 vCPUs (AMD EPYC)."]}}